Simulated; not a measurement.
{"formula": "Ni2Zn3Si", "space_group": "Fd-3m", "property": "electric field gradients and quadrupole couplings", "method": {"name": "r²SCAN", "program": "our DFT code", "known_error": "In our tests on 74 crystals, 83 quadrupole couplings of various elements lay typically 10% from the measured ones, and within 25% four times in five, though small ones can be far off."}, "notes": ["The gradients are for atoms at rest. Vzz is the tensor's principal value of largest size. A coupling is the size of eQVzz/h, for the isotope's tabulated quadrupole moment Q (Stone, IAEA, INDC(NDS)-0833, 2021).", "The gradient at Ni is less sure than the known error says. In our repeats of gradients over 0.3 × 10²¹ V/m² that passed our other checks, our DFT code's and VASP's sizes differed by over a quarter at 17 of 48 sites of Ni and 12 of 44 of Ir, against 4% of all others."], "caution": "Some of these results are doubtful; see the notes after them.", "values": {"sites": {"Ni": {"Vzz_1e21_V_per_m2": -4.0, "asymmetry": 0.0, "isotope": "61Ni", "quadrupole_coupling_size_MHz": 15.7, "highest_NQR_line_MHz": 7.83}, "Zn": {"Vzz_1e21_V_per_m2": -5.64, "asymmetry": 0.36, "Vzz_axis": "along ⟨110⟩ (towards a neighbouring Ni)", "isotope": "67Zn", "quadrupole_coupling_size_MHz": 16.6, "highest_NQR_line_MHz": 4.87}, "Si": {"Vzz_1e21_V_per_m2": -5.23, "asymmetry": 0.0}}}, "structure": {"origin_choice": 2, "cell": {"a": 10.591}, "sites": [["Ni", "32e", 0.2113, 0.2113, 0.2113], ["Zn", "48f", 0.4377, 0.125, 0.125], ["Si", "16c", 0, 0, 0]], "relaxed_in": "r²SCAN", "starting_structure": "a calculated one from the Materials Project"}, "ground_state": {"method": "r²SCAN", "program": "our DFT code", "energy_above_hull_meV_per_atom": 0, "magnetic_order": "none"}, "notes_on_the_results": {"notes": ["At Ni and Si, a coarser mesh of k-points may change the gradient by up to a quarter, or by 0.04 × 10²¹ V/m² where it is small."]}, "run_times": {"this_property": ["Our DFT code, r²SCAN single point with electric field gradients (24 atoms, 9×9×9 k-mesh): 14 s on 16 vCPUs (AMD EPYC).", "Our DFT code, r²SCAN single point with electric field gradients (24 atoms, 7×7×7 k-mesh): 20 s on 4 vCPUs (AMD EPYC).", "Together these used 5.1 vCPU-minutes."]}}